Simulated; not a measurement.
{"formula": "CaRhO3", "space_group": "P6_322", "property": "plasma frequency and Fermi velocity", "method": {"name": "r²SCAN", "program": "The DFT code and BoltzTraP2 26.3.1", "known_error": "In our tests on 28 metals, its plasma frequencies missed the measured ones by 13% in the median and were mostly too high, most of all in the magnets Fe and FeSn, at 1.7 and 2.6 times the measured."}, "notes": ["BoltzTraP2 interpolated the bands from 2340 irreducible k-points. The sums over the Fermi surface are at 300 K, without spin–orbit coupling. The plasma frequency is Drude's, unscreened. All electrons are taken to have one mean free path λ, which isn't calculated. Correlations that make electrons heavier are left out.", "These are the figures of the magnetic order that is given, and can change much with that order.", "The remaining notes are on the crystal's structure and ground state.", "Without a U, r²SCAN can turn an insulating oxide or halide with moments into a metal.", "r²SCAN can give a metal moments that are too large, or that the real one lacks, and can choose the wrong order."], "caution": "Some of these results are doubtful; see the notes after them.", "values": {"plasma_frequency_eV": 1.99, "rms_fermi_velocity_1e5_m_per_s": 2.61, "resistivity_times_mean_free_path_1e-16_ohm_m2": 33.2, "lowest_plasma_frequency_eV": 0.16, "highest_plasma_frequency_eV": 3.44, "resistivity_times_mean_free_path_along_best_axis_1e-16_ohm_m2": 11.1, "resistivity_times_mean_free_path_along_worst_axis_1e-16_ohm_m2": null}, "structure": {"cell": {"a": 5.453, "c": 5.191}, "sites": [["Ca", "2c", "1/3", "2/3", 0.25], ["Rh", "2b", 0, 0, 0.25], ["O", "6g", 0.7205, 0, 0]], "relaxed_in": "r²SCAN", "starting_structure": "a calculated one from the Alexandria database"}, "ground_state": {"method": "r²SCAN", "program": "dft", "energy_above_hull_meV_per_atom": 63, "magnetic_order": "antiferromagnetic", "kind_of_order_is_decided_in_this_method": false}, "notes_on_the_results": {"notes": ["The plasma frequency is 0.16 eV in the ab plane and 3.44 along c, with a root mean square of 1.99. On their own k-mesh, these sums have 0.30 states per eV and atom at the Fermi level.", "The resistivity times λ is 4500 × 10⁻¹⁶ Ω m² in the ab plane and 11.1 along c, with a harmonic mean of 33.2. A product of over 999 isn't given as a value, since it is only rough, and the k-mesh's noise can make it far too low.", "A plasma frequency under 0.2 eV may be mostly the k-mesh's noise.", "Its free electrons move almost only along one direction. Such a metal often opens a gap by a Peierls distortion, which needs a larger cell or less symmetry than the relaxation allows.", "The remaining notes are on the crystal's structure and ground state.", "The crystal lies 63 meV per atom above another structure of this formula, one from the Materials Project in space group Cmcm.", "The magnetic order is undecided, since the lowest states are too close to rank with confidence.", "The ground state leaves out spin–orbit coupling, which is strong on Rh, and can change or remove the moments, and with them the order and any gap."]}, "run_times": {"this_property": ["r²SCAN single point with band energies, 13 runs (20 atoms, 500 k-points, spin-polarised): from 56 s (bands at 60 k-points) to 2.1 min (bands at 585 k-points) on 16 vCPUs (AMD EPYC), summing to 20 min.", "BoltzTraP2, band interpolation and Boltzmann transport, 5 runs (20 atoms, 12 bands): from 4 s (60 irreducible k-points) to 55 s (2,340 irreducible k-points) on 4 vCPUs (AMD EPYC), summing to 77 s.", "Together these used 5.4 vCPU-hours."]}}